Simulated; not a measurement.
{"formula": "Ca2CuAg3", "space_group": "Fmmm", "property": "relaxed structure and formation energy", "method": {"name": "r²SCAN", "program": "dft", "known_error": "On alloys and other crystals with few anions or none in our tests, it missed measured formation enthalpies by 0.05 eV per atom and volumes by 1.5% on average. Its competing phases and elements may have used any of our builds. Put on one zero, their energies agreed within 0.13 meV per atom in nine of ten, but about one magnetic run in fifty ended in another state."}, "notes": ["A learned potential took the relaxation's first steps, and DFT finished it. No distortion of lower symmetry was looked for, except any that an order of spins or orbitals brings, so the crystal may be unstable against one.", "The hull is built from a list of measured and predicted phases of these elements, in the same method. Most of those were relaxed by a learned potential and then loosely by DFT, which in a few left the potential's cell as it was.", "In our tests the cohesive energies of 22 transition metals missed by 0.4 eV per atom on average, and a compound carries its elements' errors in proportion.", "The states at the Fermi level are averaged over about 0.1 eV.", "A label such as Ca1 counts that element's sites, in the structure's order.", "The formation energy is relative to fcc Ca, fcc Cu and fcc Ag.", "Our list of phases has no other structure of this formula, so none was compared."], "structure": {"cell": {"a": 7.389, "b": 9.172, "c": 15.864}, "sites": [["Ca", "8f", 0.25, 0.25, 0.25], ["Ca", "8g", 0.2504, 0, 0], ["Cu", "8i", 0, 0, 0.1664], ["Ag", "8i", 0, 0, 0.3281], ["Ag", "16m", 0, 0.2421, 0.086]], "relaxed_in": "r²SCAN", "before_relaxation": {"source": "a calculated one from the Alexandria database", "space_group": "Fmmm", "cell": {"a": 7.295, "b": 9.388, "c": 16.114}, "sites": [["Ca", "8f", 0.25, 0.25, 0.25], ["Ca", "8g", 0.2503, 0, 0], ["Cu", "8i", 0, 0, 0.1661], ["Ag", "8i", 0, 0, 0.3285], ["Ag", "16m", 0, 0.2425, 0.0861]]}}, "values": {"formation_energy_eV_per_atom": -0.19, "energy_above_hull_meV_per_atom": 62, "cohesive_energy_eV_per_atom": 2.97, "band_gap_eV": 0.0, "states_at_fermi_level_per_eV_per_atom": 0.36, "unenhanced_sommerfeld_coefficient_mJ_per_K2_per_mol_of_atoms": 0.84, "density_g_per_cm3": 5.77, "volume_Å3_per_atom": 22.4, "magnetic_order": "none", "dimensions_of_bonding": 3, "is_polar": false, "nearest_neighbours_Å": {"Cu–Ag": 2.56, "Ca–Ag": 3.19}, "neighbours": {"Ca1": "8 Ag at 3.19 Å, 4 Cu at 3.23 Å and 2 Ca at 3.69 Å", "Ca2": "10 Ag (4 at 3.20 and 6 at 3.29 Å), 2 Cu at 3.22 Å and 2 Ca at 3.69 and 3.70 Å", "Cu": "3 Ag at 2.56 Å and 6 Ca (2 at 3.22 and 4 at 3.23 Å)", "Ag1": "1 Cu at 2.56 Å, 2 Ag at 2.73 Å and 6 Ca (4 at 3.19 and 2 at 3.29 Å)", "Ag2": "1 Cu at 2.56 Å, 2 Ag at 2.73 Å and 6 Ca (2 at 3.19, 2 at 3.20 and 2 at 3.29 Å)"}, "lowest_mixture_of_other_formulas": [{"formula": "CaAg2", "space_group": "Imma", "share_of_atoms": 0.6, "formation_energy_eV_per_atom": -0.28, "structure_is_from": "the Materials Project"}, {"formula": "CaAg", "space_group": "Cmcm", "share_of_atoms": 0.2, "formation_energy_eV_per_atom": -0.306, "structure_is_from": "the Materials Project"}, {"formula": "CaCu5", "space_group": "P6/mmm", "share_of_atoms": 0.2, "formation_energy_eV_per_atom": -0.115, "structure_is_from": "the Materials Project"}], "energy_above_that_mixture_meV_per_atom": 62}, "notes_on_the_results": {"notes": ["No lower state came from starting with parallel spins."]}, "run_times": {"relaxation_and_ground_state": ["The learned potential PET-MAD, first guess at the structure, which DFT may not use (12 atoms): 8 s on 4 vCPUs (Intel Xeon).", "r²SCAN single point, 5 runs (12 atoms): from 13 s (128 k-points, light settings) to 46 s (320 k-points) on 4 vCPUs (Intel Xeon), summing to 2.3 min.", "r²SCAN relaxation, 2 runs (12 atoms, 5 steps): 12 s (189 k-points) and 22 s (320 k-points) on 16 vCPUs (Intel Xeon).", "r²SCAN single point with band energies (12 atoms, 189 k-points, bands at 160 k-points): 29 s on 16 vCPUs (Intel Xeon).", "Together these used 26 vCPU-minutes."]}}